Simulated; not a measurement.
{"material": "amorphous Ho₀.₅Sr₀.₅O₁.₀₇N₀.₁₂ on GaN", "family": "amorphous insulators on GaN and silicon carbide", "design": {"channel": "GaN", "host": "Sr", "guest": "Ho", "share": 0.5, "nitrogen": 0.1}, "what": "one periodic stack of amorphous Ho₀.₅Sr₀.₅O₁.₀₇N₀.₁₂ and GaN(0001), with two interfaces", "formula": "Ga120Ho24Sr24H18N126O60", "method": "Quenched from the melt with the learned potential PET-MAD, and partly relaxed in r²SCAN (our DFT code) with the channel's inner planes held. The barriers use this stack's line-up, HSE06 edges for the channel, and dielectric-dependent PBE0 edges for the vibrating glass. The channel is two mirrored halves, whose backs are capped with hydrogen and face each other across a gap.", "check_against_measurements": {"summary": "Barriers for holes were compared with 18 photoemission values from three groups, mostly of simple oxides on GaN. A change of insulator within one group's values was 0.63 eV off, against 1.03 eV for predicting no change, but among the metal oxides alone it was hardly better than predicting no change. Barriers for electrons failed the same check (1.6 eV off, no better than no change), and oxynitrides, the interface's own dipole and the other properties are unchecked.", "properties": {"barrier for holes": {"bar": "missed, with an error in a change of 0.63 eV, where 0.5 was allowed and predicting no change gives 1.03", "least_change_taken_as_resolved": "0.65 eV"}}, "failed": {"barrier for electrons": "an error in a change of 1.63 eV, against a bar of 0.50 and 1.60 for predicting no change"}}, "known_limit": "Against 12 measured cases on GaN and SiC, ten of this method's conduction edges were within about 0.8 eV, as often high as low. MgO's was about 3 eV too low, and that of an oxide of Al and Ti 1.5 eV too high. So a change in the barrier for electrons between insulators was no better than predicting none. Where our DFT code holds a lanthanide's 4f shell in the core, it uses pslibrary's PAW files with an added f projector. That projector was set by agreement with VASP, so a repeat in VASP isn't wholly independent.", "caveats": ["The learned potential treated Ho as Y. DFT has Ho with its 4f shell in the core, so the edges leave out any 4f levels.", "By our own rule, a cell is partly crystallised if its cations' strongest Bragg peak is over half a perfect crystal's. Glassy ones have 0.15 to 0.4 of it, and some lie between.", "The hybrid's gaps of these glasses can miss those of real films by about 2 eV either way. Silica's is 9.9 eV against a measured 8.9 (Afanas'ev and Stesmans, 2000), and MgO's barriers on GaN are 2.3 eV for holes and 0.1 for electrons, against a measured 1.2 and 2.8 (Supardan and colleagues, 2019)."], "quench_ps": 13.8, "partly_crystallised": false, "strongest_bragg_peak_of_the_cations": 0.3, "barriers_ev": {"electrons": 1.347, "holes": -0.823}, "r2scan_gap_at_one_k_point_ev": 0.617, "largest_force_left_ev_angstrom": 0.065, "structure_from_learned_potential": {"lattice_angstrom": [[9.567, 5.524, 0.0], [-9.567, 5.524, 0.0], [0.0, 0.0, 51.91]], "sites_fractional": [["Ga", 0.9875, 0.4789, 0.5425], ["Ga", 0.1655, 0.8312, 0.5318], ["Ga", 0.9936, 0.0133, 0.5419], ["Ga", 0.1757, 0.3364, 0.5427], ["Ga", 0.329, 0.6788, 0.5431], ["Ga", 0.3275, 0.1549, 0.5412], ["Ga", 0.4971, 0.5013, 0.5331], ["Ga", 0.6589, 0.8206, 0.5434], ["Ga", 0.523, 0.0076, 0.542], ["Ga", 0.6629, 0.3411, 0.5404], ["Ga", 0.8447, 0.6704, 0.5419], ["Ga", 0.8063, 0.1519, 0.5403], ["N", 0.1537, 0.6555, 0.5284], ["N", 0.3418, 0.9951, 0.5283], ["N", 0.1682, 0.1671, 0.5287], ["N", 0.3328, 0.5112, 0.5284], ["N", 0.5002, 0.8322, 0.5288], ["N", 0.489, 0.3283, 0.5279], ["N", 0.6731, 0.663, 0.5281], ["N", 0.8198, 0.9904, 0.5284], ["N", 0.6631, 0.18, 0.5253], ["N", 0.8355, 0.5012, 0.5285], ["N", 0.0024, 0.8452, 0.5284], ["N", 0.9966, 0.3181, 0.5296], ["Ga", 0.165, 0.662, 0.49], ["Ga", 0.3378, 0.0021, 0.4899], ["Ga", 0.1666, 0.1668, 0.491], ["Ga", 0.3307, 0.5011, 0.4902], ["Ga", 0.5004, 0.8332, 0.4913], ["Ga", 0.4993, 0.3309, 0.4898], ["Ga", 0.6697, 0.6689, 0.4901], ["Ga", 0.8313, 0.9988, 0.4909], ["Ga", 0.6667, 0.1682, 0.4892], ["Ga", 0.8339, 0.4999, 0.4909], ["Ga", 0.9976, 0.8351, 0.49], ["Ga", 0.9992, 0.3305, 0.4915], ["N", 0.0, 0.5, 0.4781], ["N", 0.1667, 0.8333, 0.4781], ["N", 0.0, 0.0, 0.4781], ["N", 0.1667, 0.3333, 0.4781], ["N", 0.3333, 0.6667, 0.4781], ["N", 0.3333, 0.1667, 0.4781], ["N", 0.5, 0.5, 0.4781], ["N", 0.6667, 0.8333, 0.4781], ["N", 0.5, 0.0, 0.4781], ["N", 0.6667, 0.3333, 0.4781], ["N", 0.8333, 0.6667, 0.4781], ["N", 0.8333, 0.1667, 0.4781], ["Ga", 0.0, 0.5, 0.4404], ["Ga", 0.1667, 0.8333, 0.4404], ["Ga", 0.0, 0.0, 0.4404], ["Ga", 0.1667, 0.3333, 0.4404], ["Ga", 0.3333, 0.6667, 0.4404], ["Ga", 0.3333, 0.1667, 0.4404], ["Ga", 0.5, 0.5, 0.4404], ["Ga", 0.6667, 0.8333, 0.4404], ["Ga", 0.5, 0.0, 0.4404], ["Ga", 0.6667, 0.3333, 0.4404], ["Ga", 0.8333, 0.6667, 0.4404], ["Ga", 0.8333, 0.1667, 0.4404], ["N", 0.1667, 0.6667, 0.4281], ["N", 0.3333, 1.0, 0.4281], ["N", 0.1667, 0.1667, 0.4281], ["N", 0.3333, 0.5, 0.4281], ["N", 0.5, 0.8333, 0.4281], ["N", 0.5, 0.3333, 0.4281], ["N", 0.6667, 0.6667, 0.4281], ["N", 0.8333, 1.0, 0.4281], ["N", 0.6667, 0.1667, 0.4281], ["N", 0.8333, 0.5, 0.4281], ["N", 0.0, 0.8333, 0.4281], ["N", 1.0, 0.3333, 0.4281], ["Ga", 0.1667, 0.6667, 0.3904], ["Ga", 0.3333, 1.0, 0.3904], ["Ga", 0.1667, 0.1667, 0.3904], ["Ga", 0.3333, 0.5, 0.3904], ["Ga", 0.5, 0.8333, 0.3904], ["Ga", 0.5, 0.3333, 0.3904], ["Ga", 0.6667, 0.6667, 0.3904], ["Ga", 0.8333, 1.0, 0.3904], ["Ga", 0.6667, 0.1667, 0.3904], ["Ga", 0.8333, 0.5, 0.3904], ["Ga", 0.0, 0.8333, 0.3904], ["Ga", 1.0, 0.3333, 0.3904], ["N", 0.0, 0.5, 0.3781], ["N", 0.1667, 0.8333, 0.3781], ["N", 0.0, 0.0, 0.3781], ["N", 0.1667, 0.3333, 0.3781], ["N", 0.3333, 0.6667, 0.3781], ["N", 0.3333, 0.1667, 0.3781], ["N", 0.5, 0.5, 0.3781], ["N", 0.6667, 0.8333, 0.3781], ["N", 0.5, 0.0, 0.3781], ["N", 0.6667, 0.3333, 0.3781], ["N", 0.8333, 0.6667, 0.3781], ["N", 0.8333, 0.1667, 0.3781], ["Ga", 0.0, 0.5, 0.3404], ["Ga", 0.1667, 0.8333, 0.3404], ["Ga", 0.0, 0.0, 0.3404], ["Ga", 0.1667, 0.3333, 0.3404], ["Ga", 0.3333, 0.6667, 0.3404], ["Ga", 0.3333, 0.1667, 0.3404], ["Ga", 0.5, 0.5, 0.3404], ["Ga", 0.6667, 0.8333, 0.3404], ["Ga", 0.5, 0.0, 0.3404], ["Ga", 0.6667, 0.3333, 0.3404], ["Ga", 0.8333, 0.6667, 0.3404], ["Ga", 0.8333, 0.1667, 0.3404], ["N", 0.1667, 0.6667, 0.328], ["N", 0.3333, 1.0, 0.328], ["N", 0.1667, 0.1667, 0.328], ["N", 0.3333, 0.5, 0.328], ["N", 0.5, 0.8333, 0.328], ["N", 0.5, 0.3333, 0.328], ["N", 0.6667, 0.6667, 0.328], ["N", 0.8333, 1.0, 0.328], ["N", 0.6667, 0.1667, 0.328], ["N", 0.8333, 0.5, 0.328], ["N", 0.0, 0.8333, 0.328], ["N", 1.0, 0.3333, 0.328], ["H", 0.3333, 1.0, 0.3084], ["H", 0.1667, 0.1667, 0.3084], ["H", 0.3333, 0.5, 0.3084], ["H", 0.5, 0.8333, 0.3084], ["H", 0.6667, 0.6667, 0.3084], ["H", 0.6667, 0.1667, 0.3084], ["H", 0.8333, 0.5, 0.3084], ["H", 0.0, 0.8333, 0.3084], ["H", 1.0, 0.3333, 0.3084], ["Ga", 0.0045, 0.5037, 0.9973], ["Ga", 0.1662, 0.8348, 0.9988], ["Ga", 0.9979, 0.9991, 0.0095], ["Ga", 0.1647, 0.3263, 0.9958], ["Ga", 0.3392, 0.6748, 0.9951], ["Ga", 0.3367, 0.1649, 0.9986], ["Ga", 0.5032, 0.5057, 0.9961], ["Ga", 0.68, 0.8405, 0.9971], ["Ga", 0.5083, 0.0003, 0.9996], ["Ga", 0.6689, 0.3378, 0.0065], ["Ga", 0.8337, 0.6654, 0.9997], ["Ga", 0.8383, 0.1708, 0.0075], ["N", 0.1701, 0.6695, 0.0107], ["N", 0.3384, 0.9994, 0.0116], ["N", 0.1705, 0.1663, 0.0125], ["N", 0.3309, 0.4992, 0.0087], ["N", 0.509, 0.8345, 0.0111], ["N", 0.4999, 0.3359, 0.0114], ["N", 0.6679, 0.6678, 0.0116], ["N", 0.8343, 0.0045, 0.0155], ["N", 0.6704, 0.1703, 0.0134], ["N", 0.8384, 0.5008, 0.0128], ["N", 0.9996, 0.8318, 0.0133], ["N", 0.0062, 0.3376, 0.0115], ["Ga", 0.1687, 0.6674, 0.0487], ["Ga", 0.3336, 0.9995, 0.0493], ["Ga", 0.1701, 0.1701, 0.0505], ["Ga", 0.3337, 0.5014, 0.0478], ["Ga", 0.5006, 0.8319, 0.0488], ["Ga", 0.4981, 0.3346, 0.0501], ["Ga", 0.666, 0.6666, 0.049], ["Ga", 0.8307, 0.9982, 0.0527], ["Ga", 0.665, 0.1656, 0.0518], ["Ga", 0.8363, 0.5019, 0.0507], ["Ga", 0.0003, 0.8303, 0.0512], ["Ga", 0.0041, 0.3372, 0.0501], ["N", 0.0, 0.5, 0.0624], ["N", 0.1667, 0.8333, 0.0624], ["N", 0.0, 0.0, 0.0624], ["N", 0.1667, 0.3333, 0.0624], ["N", 0.3333, 0.6667, 0.0624], ["N", 0.3333, 0.1667, 0.0624], ["N", 0.5, 0.5, 0.0624], ["N", 0.6667, 0.8333, 0.0624], ["N", 0.5, 0.0, 0.0624], ["N", 0.6667, 0.3333, 0.0624], ["N", 0.8333, 0.6667, 0.0624], ["N", 0.8333, 0.1667, 0.0624], ["Ga", 0.0, 0.5, 0.1001], ["Ga", 0.1667, 0.8333, 0.1001], ["Ga", 0.0, 0.0, 0.1001], ["Ga", 0.1667, 0.3333, 0.1001], ["Ga", 0.3333, 0.6667, 0.1001], ["Ga", 0.3333, 0.1667, 0.1001], ["Ga", 0.5, 0.5, 0.1001], ["Ga", 0.6667, 0.8333, 0.1001], ["Ga", 0.5, 0.0, 0.1001], ["Ga", 0.6667, 0.3333, 0.1001], ["Ga", 0.8333, 0.6667, 0.1001], ["Ga", 0.8333, 0.1667, 0.1001], ["N", 0.1667, 0.6667, 0.1124], ["N", 0.3333, 1.0, 0.1124], ["N", 0.1667, 0.1667, 0.1124], ["N", 0.3333, 0.5, 0.1124], ["N", 0.5, 0.8333, 0.1124], ["N", 0.5, 0.3333, 0.1124], ["N", 0.6667, 0.6667, 0.1124], ["N", 0.8333, 1.0, 0.1124], ["N", 0.6667, 0.1667, 0.1124], ["N", 0.8333, 0.5, 0.1124], ["N", 0.0, 0.8333, 0.1124], ["N", 1.0, 0.3333, 0.1124], ["Ga", 0.1667, 0.6667, 0.1501], ["Ga", 0.3333, 1.0, 0.1501], ["Ga", 0.1667, 0.1667, 0.1501], ["Ga", 0.3333, 0.5, 0.1501], ["Ga", 0.5, 0.8333, 0.1501], ["Ga", 0.5, 0.3333, 0.1501], ["Ga", 0.6667, 0.6667, 0.1501], ["Ga", 0.8333, 1.0, 0.1501], ["Ga", 0.6667, 0.1667, 0.1501], ["Ga", 0.8333, 0.5, 0.1501], ["Ga", 0.0, 0.8333, 0.1501], ["Ga", 1.0, 0.3333, 0.1501], ["N", 0.0, 0.5, 0.1624], ["N", 0.1667, 0.8333, 0.1624], ["N", 0.0, 0.0, 0.1624], ["N", 0.1667, 0.3333, 0.1624], ["N", 0.3333, 0.6667, 0.1624], ["N", 0.3333, 0.1667, 0.1624], ["N", 0.5, 0.5, 0.1624], ["N", 0.6667, 0.8333, 0.1624], ["N", 0.5, 0.0, 0.1624], ["N", 0.6667, 0.3333, 0.1624], ["N", 0.8333, 0.6667, 0.1624], ["N", 0.8333, 0.1667, 0.1624], ["Ga", 0.0, 0.5, 0.2001], ["Ga", 0.1667, 0.8333, 0.2001], ["Ga", 0.0, 0.0, 0.2001], ["Ga", 0.1667, 0.3333, 0.2001], ["Ga", 0.3333, 0.6667, 0.2001], ["Ga", 0.3333, 0.1667, 0.2001], ["Ga", 0.5, 0.5, 0.2001], ["Ga", 0.6667, 0.8333, 0.2001], ["Ga", 0.5, 0.0, 0.2001], ["Ga", 0.6667, 0.3333, 0.2001], ["Ga", 0.8333, 0.6667, 0.2001], ["Ga", 0.8333, 0.1667, 0.2001], ["N", 0.1667, 0.6667, 0.2125], ["N", 0.3333, 1.0, 0.2125], ["N", 0.1667, 0.1667, 0.2125], ["N", 0.3333, 0.5, 0.2125], ["N", 0.5, 0.8333, 0.2125], ["N", 0.5, 0.3333, 0.2125], ["N", 0.6667, 0.6667, 0.2125], ["N", 0.8333, 1.0, 0.2125], ["N", 0.6667, 0.1667, 0.2125], ["N", 0.8333, 0.5, 0.2125], ["N", 0.0, 0.8333, 0.2125], ["N", 1.0, 0.3333, 0.2125], ["H", 0.3333, 1.0, 0.2321], ["H", 0.1667, 0.1667, 0.2321], ["H", 0.3333, 0.5, 0.2321], ["H", 0.5, 0.8333, 0.2321], ["H", 0.6667, 0.6667, 0.2321], ["H", 0.6667, 0.1667, 0.2321], ["H", 0.8333, 0.5, 0.2321], ["H", 0.0, 0.8333, 0.2321], ["H", 1.0, 0.3333, 0.2321], ["O", 0.2208, 0.787, 0.9155], ["Sr", 0.0796, 0.822, 0.8193], ["Ho", 0.8402, 0.5025, 0.6009], ["Sr", 0.5518, 0.8812, 0.8219], ["Sr", 0.8398, 0.8334, 0.604], ["Sr", 0.1483, 0.5152, 0.8697], ["O", 0.3324, 0.1567, 0.9636], ["O", 0.1187, 0.1932, 0.6838], ["O", 0.734, 0.2706, 0.621], ["O", 0.234, 0.0703, 0.9126], ["Sr", 0.2342, 0.0961, 0.7102], ["O", 0.7628, 0.0453, 0.7343], ["O", 0.0781, 0.0789, 0.7428], ["O", 0.4323, 0.8861, 0.7269], ["O", 0.1288, 0.2676, 0.9622], ["O", 0.1661, 0.8828, 0.6854], ["Sr", 0.9739, 0.9867, 0.8871], ["N", 0.8845, 0.762, 0.9127], ["Ho", 0.7085, 0.6967, 0.9424], ["O", 0.4765, 0.4289, 0.684], ["Sr", 0.1709, 0.505, 0.7725], ["O", 0.864, 0.7035, 0.7944], ["O", 0.7426, 0.3413, 0.7294], ["Ho", 0.6246, 0.7405, 0.8749], ["Ho", 0.664, 0.1126, 0.652], ["Sr", 0.2076, 0.7324, 0.7108], ["O", 0.9071, 0.6944, 0.5755], ["Ho", 0.8102, 0.1964, 0.769], ["Ho", 0.8776, 0.3689, 0.8264], ["O", 0.5483, 0.0384, 0.9653], ["O", 0.7656, 0.3561, 0.7898], ["Ho", 0.3486, 0.866, 0.7687], ["O", 0.053, 0.0293, 0.8073], ["O", 0.3037, 0.7234, 0.5762], ["Sr", 0.0122, 0.3515, 0.931], ["O", 0.9974, 0.4972, 0.9627], ["Ho", 0.8974, 0.3844, 0.6983], ["O", 0.8468, 0.6534, 0.9655], ["Sr", 0.2773, 0.4514, 0.6678], ["O", 0.4446, 0.2178, 0.7328], ["Ho", 0.3552, 0.9895, 0.9449], ["N", 0.6607, 0.0718, 0.5713], ["O", 0.7733, 0.0088, 0.7924], ["Sr", 0.2536, 0.1643, 0.7815], ["Ho", 0.9707, 0.155, 0.7183], ["O", 0.7185, 0.565, 0.6262], ["Sr", 0.1708, 0.5098, 0.6052], ["O", 0.768, 0.0106, 0.6276], ["Ho", 0.3596, 0.6933, 0.9201], ["Sr", 0.9832, 0.6889, 0.6607], ["O", 0.3557, 0.7194, 0.9608], ["Ho", 0.5682, 0.1158, 0.7259], ["O", 0.6584, 0.1742, 0.835], ["O", 0.9888, 0.3059, 0.7979], ["O", 0.6864, 0.6235, 0.7401], ["O", 0.4227, 0.7138, 0.8635], ["Ho", 0.6041, 0.4345, 0.7184], ["Sr", 0.7326, 0.1263, 0.877], ["N", 0.0742, 0.9865, 0.6278], ["O", 0.1324, 0.6922, 0.7564], ["Sr", 0.0446, 0.008, 0.9494], ["Ho", 0.8545, 0.1798, 0.5972], ["O", 0.4237, 0.2701, 0.623], ["Ho", 0.5992, 0.3963, 0.6563], ["O", 0.459, 0.0001, 0.6252], ["O", 0.5185, 0.5132, 0.9609], ["O", 0.6292, 0.7502, 0.5765], ["O", 0.9506, 0.4095, 0.5766], ["Ho", 0.6679, 0.9793, 0.9372], ["O", 0.0889, 0.8646, 0.8653], ["Sr", 0.3353, 0.3354, 0.9353], ["O", 0.9795, 0.0589, 0.5761], ["Ho", 0.5233, 0.1761, 0.5975], ["O", 0.1485, 0.8563, 0.964], ["O", 0.7023, 0.6053, 0.859], ["O", 0.4674, 0.333, 0.8007], ["O", 0.4951, 0.0001, 0.9099], ["Sr", 0.8966, 0.9023, 0.7718], ["Ho", 0.5442, 0.1921, 0.8018], ["Sr", 0.5019, 0.5039, 0.5998], ["O", 0.2492, 0.3663, 0.5757], ["O", 0.5879, 0.7713, 0.9167], ["Ho", 0.0061, 0.667, 0.9371], ["O", 0.0421, 0.6317, 0.6196], ["Ho", 0.1835, 0.1715, 0.6005], ["O", 0.7815, 0.4885, 0.6827], ["Sr", 0.5866, 0.7953, 0.7454], ["Sr", 0.3061, 0.0454, 0.6531], ["O", 0.3244, 0.9918, 0.7995], ["Sr", 0.5079, 0.8262, 0.606], ["Sr", 0.8666, 0.5616, 0.7616], ["O", 0.8453, 0.1809, 0.6788], ["O", 0.3137, 0.1032, 0.5758], ["O", 0.9957, 0.5771, 0.8422], ["Ho", 0.9786, 0.099, 0.6514], ["O", 0.5708, 0.0835, 0.7677], ["N", 0.4154, 0.7244, 0.7819], ["Sr", 0.1626, 0.8331, 0.5952], ["O", 0.6429, 0.3742, 0.5748], ["O", 0.0017, 0.3419, 0.7359], ["Ho", 0.2794, 0.9459, 0.8876], ["O", 0.5473, 0.1789, 0.6756], ["Sr", 0.6425, 0.5609, 0.814], ["Ho", 0.9208, 0.0966, 0.8248], ["O", 0.0983, 0.5355, 0.6825], ["O", 0.9632, 0.2742, 0.8537], ["O", 0.0572, 0.2589, 0.6222], ["N", 0.7645, 0.9389, 0.8547], ["O", 0.9651, 0.5227, 0.9024], ["N", 0.7652, 0.893, 0.9645], ["Ho", 0.9036, 0.6453, 0.8765], ["O", 0.8586, 0.1069, 0.9162], ["O", 0.2445, 0.4755, 0.9109], ["O", 0.3872, 0.5854, 0.6276]]}, "structure_after_r2scan": {"lattice_angstrom": [[9.567, 5.524, 0.0], [-9.567, 5.524, 0.0], [0.0, 0.0, 51.91]], "sites_fractional": [["Ga", 0.9874, 0.4783, 0.5427], ["Ga", 0.166, 0.8304, 0.533], ["Ga", 0.9945, 0.0125, 0.5421], ["Ga", 0.1756, 0.3357, 0.543], ["Ga", 0.33, 0.6788, 0.5433], ["Ga", 0.328, 0.1552, 0.5417], ["Ga", 0.4973, 0.5009, 0.5339], ["Ga", 0.6597, 0.8208, 0.5438], ["Ga", 0.5243, 0.0079, 0.5425], ["Ga", 0.6629, 0.3401, 0.5409], ["Ga", 0.8445, 0.6696, 0.5422], ["Ga", 0.8073, 0.1524, 0.5409], ["N", 0.1543, 0.6551, 0.5286], ["N", 0.3418, 0.9952, 0.5288], ["N", 0.1687, 0.1668, 0.5288], ["N", 0.3331, 0.5105, 0.5286], ["N", 0.5012, 0.8323, 0.5289], ["N", 0.4897, 0.3282, 0.5281], ["N", 0.6731, 0.6627, 0.5283], ["N", 0.8211, 0.9912, 0.5287], ["N", 0.6638, 0.1796, 0.5255], ["N", 0.8351, 0.5004, 0.5286], ["N", 0.0029, 0.8441, 0.5286], ["N", 0.9969, 0.3183, 0.5297], ["Ga", 0.1649, 0.662, 0.4904], ["Ga", 0.3378, 0.0019, 0.4904], ["Ga", 0.1667, 0.1669, 0.4913], ["Ga", 0.3309, 0.5013, 0.4905], ["Ga", 0.5006, 0.8334, 0.4915], ["Ga", 0.4992, 0.3309, 0.4901], ["Ga", 0.6697, 0.6688, 0.4904], ["Ga", 0.8312, 0.9988, 0.4912], ["Ga", 0.6667, 0.1683, 0.4895], ["Ga", 0.8339, 0.4998, 0.4912], ["Ga", 0.998, 0.8352, 0.4903], ["Ga", 0.9992, 0.3303, 0.4917], ["N", 0.0, 0.5, 0.4781], ["N", 0.1667, 0.8333, 0.4781], ["N", 0.0, 0.0, 0.4781], ["N", 0.1667, 0.3333, 0.4781], ["N", 0.3333, 0.6667, 0.4781], ["N", 0.3333, 0.1667, 0.4781], ["N", 0.5, 0.5, 0.4781], ["N", 0.6667, 0.8333, 0.4781], ["N", 0.5, 0.0, 0.4781], ["N", 0.6667, 0.3333, 0.4781], ["N", 0.8333, 0.6667, 0.4781], ["N", 0.8333, 0.1667, 0.4781], ["Ga", 0.0, 0.5, 0.4404], ["Ga", 0.1667, 0.8333, 0.4404], ["Ga", 0.0, 0.0, 0.4404], ["Ga", 0.1667, 0.3333, 0.4404], ["Ga", 0.3333, 0.6667, 0.4404], ["Ga", 0.3333, 0.1667, 0.4404], ["Ga", 0.5, 0.5, 0.4404], ["Ga", 0.6667, 0.8333, 0.4404], ["Ga", 0.5, 0.0, 0.4404], ["Ga", 0.6667, 0.3333, 0.4404], ["Ga", 0.8333, 0.6667, 0.4404], ["Ga", 0.8333, 0.1667, 0.4404], ["N", 0.1667, 0.6667, 0.4281], ["N", 0.3333, 1.0, 0.4281], ["N", 0.1667, 0.1667, 0.4281], ["N", 0.3333, 0.5, 0.4281], ["N", 0.5, 0.8333, 0.4281], ["N", 0.5, 0.3333, 0.4281], ["N", 0.6667, 0.6667, 0.4281], ["N", 0.8333, 1.0, 0.4281], ["N", 0.6667, 0.1667, 0.4281], ["N", 0.8333, 0.5, 0.4281], ["N", 0.0, 0.8333, 0.4281], ["N", 1.0, 0.3333, 0.4281], ["Ga", 0.1667, 0.6667, 0.3904], ["Ga", 0.3333, 1.0, 0.3904], ["Ga", 0.1667, 0.1667, 0.3904], ["Ga", 0.3333, 0.5, 0.3904], ["Ga", 0.5, 0.8333, 0.3904], ["Ga", 0.5, 0.3333, 0.3904], ["Ga", 0.6667, 0.6667, 0.3904], ["Ga", 0.8333, 1.0, 0.3904], ["Ga", 0.6667, 0.1667, 0.3904], ["Ga", 0.8333, 0.5, 0.3904], ["Ga", 0.0, 0.8333, 0.3904], ["Ga", 1.0, 0.3333, 0.3904], ["N", 0.0, 0.5, 0.3781], ["N", 0.1667, 0.8333, 0.3781], ["N", 0.0, 0.0, 0.3781], ["N", 0.1667, 0.3333, 0.3781], ["N", 0.3333, 0.6667, 0.3781], ["N", 0.3333, 0.1667, 0.3781], ["N", 0.5, 0.5, 0.3781], ["N", 0.6667, 0.8333, 0.3781], ["N", 0.5, 0.0, 0.3781], ["N", 0.6667, 0.3333, 0.3781], ["N", 0.8333, 0.6667, 0.3781], ["N", 0.8333, 0.1667, 0.3781], ["Ga", 0.0, 0.5, 0.3404], ["Ga", 0.1667, 0.8333, 0.3404], ["Ga", 0.0, 0.0, 0.3404], ["Ga", 0.1667, 0.3333, 0.3404], ["Ga", 0.3333, 0.6667, 0.3404], ["Ga", 0.3333, 0.1667, 0.3404], ["Ga", 0.5, 0.5, 0.3404], ["Ga", 0.6667, 0.8333, 0.3404], ["Ga", 0.5, 0.0, 0.3404], ["Ga", 0.6667, 0.3333, 0.3404], ["Ga", 0.8333, 0.6667, 0.3404], ["Ga", 0.8333, 0.1667, 0.3404], ["N", 0.1667, 0.6667, 0.328], ["N", 0.3333, 1.0, 0.328], ["N", 0.1667, 0.1667, 0.328], ["N", 0.3333, 0.5, 0.328], ["N", 0.5, 0.8333, 0.328], ["N", 0.5, 0.3333, 0.328], ["N", 0.6667, 0.6667, 0.328], ["N", 0.8333, 1.0, 0.328], ["N", 0.6667, 0.1667, 0.328], ["N", 0.8333, 0.5, 0.328], ["N", 0.0, 0.8333, 0.328], ["N", 1.0, 0.3333, 0.328], ["H", 0.3333, 1.0, 0.3084], ["H", 0.1667, 0.1667, 0.3084], ["H", 0.3333, 0.5, 0.3084], ["H", 0.5, 0.8333, 0.3084], ["H", 0.6667, 0.6667, 0.3084], ["H", 0.6667, 0.1667, 0.3084], ["H", 0.8333, 0.5, 0.3084], ["H", 0.0, 0.8333, 0.3084], ["H", 1.0, 0.3333, 0.3084], ["Ga", 0.0021, 0.5028, 0.9978], ["Ga", 0.1631, 0.833, 0.9989], ["Ga", 0.9966, 0.9996, 0.008], ["Ga", 0.1619, 0.3252, 0.9962], ["Ga", 0.3383, 0.6772, 0.9946], ["Ga", 0.3344, 0.1633, 0.9984], ["Ga", 0.5006, 0.5046, 0.9962], ["Ga", 0.6765, 0.839, 0.9969], ["Ga", 0.506, 0.9998, 0.999], ["Ga", 0.6677, 0.337, 0.0057], ["Ga", 0.8301, 0.6642, 0.9997], ["Ga", 0.8364, 0.1687, 0.006], ["N", 0.1684, 0.6688, 0.0109], ["N", 0.3362, 0.9978, 0.0117], ["N", 0.1692, 0.1657, 0.0127], ["N", 0.329, 0.4999, 0.0087], ["N", 0.5071, 0.8351, 0.0113], ["N", 0.4988, 0.3349, 0.0114], ["N", 0.6649, 0.6667, 0.0118], ["N", 0.833, 0.0036, 0.0152], ["N", 0.6694, 0.1697, 0.0131], ["N", 0.8362, 0.5004, 0.013], ["N", 0.9967, 0.8315, 0.0132], ["N", 0.0034, 0.3361, 0.0118], ["Ga", 0.1686, 0.6674, 0.0485], ["Ga", 0.3335, 0.9993, 0.0491], ["Ga", 0.1695, 0.1695, 0.0503], ["Ga", 0.3331, 0.5015, 0.0475], ["Ga", 0.5004, 0.8322, 0.0486], ["Ga", 0.498, 0.3346, 0.0497], ["Ga", 0.6655, 0.6665, 0.0489], ["Ga", 0.8307, 0.9984, 0.0521], ["Ga", 0.6651, 0.1655, 0.0512], ["Ga", 0.8357, 0.5017, 0.0504], ["Ga", 0.9999, 0.8307, 0.0507], ["Ga", 0.0032, 0.3362, 0.0498], ["N", 0.0, 0.5, 0.0624], ["N", 0.1667, 0.8333, 0.0624], ["N", 0.0, 0.0, 0.0624], ["N", 0.1667, 0.3333, 0.0624], ["N", 0.3333, 0.6667, 0.0624], ["N", 0.3333, 0.1667, 0.0624], ["N", 0.5, 0.5, 0.0624], ["N", 0.6667, 0.8333, 0.0624], ["N", 0.5, 0.0, 0.0624], ["N", 0.6667, 0.3333, 0.0624], ["N", 0.8333, 0.6667, 0.0624], ["N", 0.8333, 0.1667, 0.0624], ["Ga", 0.0, 0.5, 0.1001], ["Ga", 0.1667, 0.8333, 0.1001], ["Ga", 0.0, 0.0, 0.1001], ["Ga", 0.1667, 0.3333, 0.1001], ["Ga", 0.3333, 0.6667, 0.1001], ["Ga", 0.3333, 0.1667, 0.1001], ["Ga", 0.5, 0.5, 0.1001], ["Ga", 0.6667, 0.8333, 0.1001], ["Ga", 0.5, 0.0, 0.1001], ["Ga", 0.6667, 0.3333, 0.1001], ["Ga", 0.8333, 0.6667, 0.1001], ["Ga", 0.8333, 0.1667, 0.1001], ["N", 0.1667, 0.6667, 0.1124], ["N", 0.3333, 1.0, 0.1124], ["N", 0.1667, 0.1667, 0.1124], ["N", 0.3333, 0.5, 0.1124], ["N", 0.5, 0.8333, 0.1124], ["N", 0.5, 0.3333, 0.1124], ["N", 0.6667, 0.6667, 0.1124], ["N", 0.8333, 1.0, 0.1124], ["N", 0.6667, 0.1667, 0.1124], ["N", 0.8333, 0.5, 0.1124], ["N", 0.0, 0.8333, 0.1124], ["N", 1.0, 0.3333, 0.1124], ["Ga", 0.1667, 0.6667, 0.1501], ["Ga", 0.3333, 1.0, 0.1501], ["Ga", 0.1667, 0.1667, 0.1501], ["Ga", 0.3333, 0.5, 0.1501], ["Ga", 0.5, 0.8333, 0.1501], ["Ga", 0.5, 0.3333, 0.1501], ["Ga", 0.6667, 0.6667, 0.1501], ["Ga", 0.8333, 1.0, 0.1501], ["Ga", 0.6667, 0.1667, 0.1501], ["Ga", 0.8333, 0.5, 0.1501], ["Ga", 0.0, 0.8333, 0.1501], ["Ga", 1.0, 0.3333, 0.1501], ["N", 0.0, 0.5, 0.1624], ["N", 0.1667, 0.8333, 0.1624], ["N", 0.0, 0.0, 0.1624], ["N", 0.1667, 0.3333, 0.1624], ["N", 0.3333, 0.6667, 0.1624], ["N", 0.3333, 0.1667, 0.1624], ["N", 0.5, 0.5, 0.1624], ["N", 0.6667, 0.8333, 0.1624], ["N", 0.5, 0.0, 0.1624], ["N", 0.6667, 0.3333, 0.1624], ["N", 0.8333, 0.6667, 0.1624], ["N", 0.8333, 0.1667, 0.1624], ["Ga", 0.0, 0.5, 0.2001], ["Ga", 0.1667, 0.8333, 0.2001], ["Ga", 0.0, 0.0, 0.2001], ["Ga", 0.1667, 0.3333, 0.2001], ["Ga", 0.3333, 0.6667, 0.2001], ["Ga", 0.3333, 0.1667, 0.2001], ["Ga", 0.5, 0.5, 0.2001], ["Ga", 0.6667, 0.8333, 0.2001], ["Ga", 0.5, 0.0, 0.2001], ["Ga", 0.6667, 0.3333, 0.2001], ["Ga", 0.8333, 0.6667, 0.2001], ["Ga", 0.8333, 0.1667, 0.2001], ["N", 0.1667, 0.6667, 0.2125], ["N", 0.3333, 1.0, 0.2125], ["N", 0.1667, 0.1667, 0.2125], ["N", 0.3333, 0.5, 0.2125], ["N", 0.5, 0.8333, 0.2125], ["N", 0.5, 0.3333, 0.2125], ["N", 0.6667, 0.6667, 0.2125], ["N", 0.8333, 1.0, 0.2125], ["N", 0.6667, 0.1667, 0.2125], ["N", 0.8333, 0.5, 0.2125], ["N", 0.0, 0.8333, 0.2125], ["N", 1.0, 0.3333, 0.2125], ["H", 0.3333, 1.0, 0.2321], ["H", 0.1667, 0.1667, 0.2321], ["H", 0.3333, 0.5, 0.2321], ["H", 0.5, 0.8333, 0.2321], ["H", 0.6667, 0.6667, 0.2321], ["H", 0.6667, 0.1667, 0.2321], ["H", 0.8333, 0.5, 0.2321], ["H", 0.0, 0.8333, 0.2321], ["H", 1.0, 0.3333, 0.2321], ["O", 0.2009, 0.7728, 0.9171], ["Sr", 0.0594, 0.8224, 0.8207], ["Ho", 0.8399, 0.5026, 0.6007], ["Sr", 0.5442, 0.9069, 0.8176], ["Sr", 0.8421, 0.834, 0.6049], ["Sr", 0.1114, 0.5038, 0.8723], ["O", 0.327, 0.152, 0.9639], ["O", 0.1096, 0.1878, 0.6852], ["O", 0.7358, 0.2707, 0.6207], ["O", 0.2303, 0.0552, 0.9143], ["Sr", 0.2075, 0.0784, 0.7136], ["O", 0.7455, 0.0602, 0.7331], ["O", 0.0545, 0.0819, 0.7449], ["O", 0.416, 0.8923, 0.7272], ["O", 0.1151, 0.2581, 0.9633], ["O", 0.1602, 0.8804, 0.6861], ["Sr", 0.94, 0.9724, 0.8851], ["N", 0.88, 0.7644, 0.9145], ["Ho", 0.6976, 0.693, 0.9419], ["O", 0.4772, 0.4381, 0.6817], ["Sr", 0.1551, 0.5136, 0.7727], ["O", 0.8483, 0.7073, 0.7955], ["O", 0.7321, 0.3443, 0.7299], ["Ho", 0.5871, 0.736, 0.8744], ["Ho", 0.6642, 0.1151, 0.6516], ["Sr", 0.1956, 0.7252, 0.7114], ["O", 0.9067, 0.6927, 0.5758], ["Ho", 0.7957, 0.2095, 0.7677], ["Ho", 0.8546, 0.3674, 0.8258], ["O", 0.5447, 0.0425, 0.965], ["O", 0.7456, 0.3624, 0.7897], ["Ho", 0.3276, 0.8755, 0.7679], ["O", 0.0267, 0.0292, 0.8111], ["O", 0.3052, 0.7245, 0.5763], ["Sr", 0.9902, 0.3358, 0.9324], ["O", 0.9874, 0.4916, 0.9634], ["Ho", 0.8816, 0.3807, 0.6981], ["O", 0.8318, 0.6452, 0.9657], ["Sr", 0.2729, 0.4484, 0.6676], ["O", 0.4346, 0.2228, 0.7288], ["Ho", 0.3441, 0.9809, 0.9448], ["N", 0.661, 0.0726, 0.5717], ["O", 0.7555, 0.0174, 0.7909], ["Sr", 0.2256, 0.1733, 0.7861], ["Ho", 0.9563, 0.1581, 0.7185], ["O", 0.7208, 0.5655, 0.6258], ["Sr", 0.1698, 0.5092, 0.6052], ["O", 0.7693, 0.014, 0.6278], ["Ho", 0.3426, 0.684, 0.9186], ["Sr", 0.9811, 0.6844, 0.6611], ["O", 0.3582, 0.7325, 0.961], ["Ho", 0.557, 0.1199, 0.7255], ["O", 0.6404, 0.1748, 0.833], ["O", 0.9674, 0.3083, 0.7978], ["O", 0.6694, 0.6209, 0.7394], ["O", 0.3727, 0.6981, 0.8741], ["Ho", 0.5966, 0.4372, 0.7166], ["Sr", 0.7062, 0.1245, 0.8768], ["N", 0.0761, 0.9915, 0.6287], ["O", 0.1155, 0.6986, 0.7563], ["Sr", 0.0339, 0.9921, 0.9473], ["Ho", 0.8525, 0.1808, 0.598], ["O", 0.4259, 0.2724, 0.6231], ["Ho", 0.6008, 0.4001, 0.6559], ["O", 0.4576, 0.0029, 0.6259], ["O", 0.5088, 0.5088, 0.9611], ["O", 0.6309, 0.7509, 0.5769], ["O", 0.9497, 0.4086, 0.5768], ["Ho", 0.6465, 0.9661, 0.9365], ["O", 0.066, 0.8515, 0.8669], ["Sr", 0.3229, 0.3288, 0.9356], ["O", 0.9825, 0.0567, 0.5764], ["Ho", 0.5205, 0.1782, 0.5985], ["O", 0.1381, 0.8494, 0.9645], ["O", 0.6753, 0.6056, 0.8625], ["O", 0.4471, 0.3356, 0.8032], ["O", 0.4754, 0.9823, 0.9107], ["Sr", 0.8788, 0.9055, 0.7736], ["Ho", 0.526, 0.1982, 0.8006], ["Sr", 0.5012, 0.5045, 0.6004], ["O", 0.2466, 0.3652, 0.5761], ["O", 0.5738, 0.7613, 0.9164], ["Ho", 0.9911, 0.6574, 0.9376], ["O", 0.0397, 0.6297, 0.6195], ["Ho", 0.1799, 0.1695, 0.601], ["O", 0.7749, 0.4923, 0.6832], ["Sr", 0.5724, 0.8095, 0.7465], ["Sr", 0.3065, 0.0534, 0.6553], ["O", 0.305, 0.0024, 0.7986], ["Sr", 0.5091, 0.8284, 0.6063], ["Sr", 0.8473, 0.569, 0.7614], ["O", 0.8434, 0.1826, 0.6781], ["O", 0.3149, 0.1048, 0.5764], ["O", 0.9579, 0.5683, 0.8438], ["Ho", 0.9769, 0.1016, 0.6518], ["O", 0.554, 0.0896, 0.7672], ["N", 0.3954, 0.7369, 0.7815], ["Sr", 0.1671, 0.836, 0.597], ["O", 0.6425, 0.3727, 0.5751], ["O", 0.9889, 0.3449, 0.7356], ["Ho", 0.2569, 0.9237, 0.8886], ["O", 0.5578, 0.1921, 0.6746], ["Sr", 0.6335, 0.5581, 0.8165], ["Ho", 0.8918, 0.0998, 0.8247], ["O", 0.0812, 0.5326, 0.6825], ["O", 0.9338, 0.27, 0.8536], ["O", 0.0578, 0.2587, 0.6226], ["N", 0.7271, 0.9336, 0.8536], ["O", 0.9369, 0.5133, 0.9036], ["N", 0.7553, 0.889, 0.9642], ["Ho", 0.8779, 0.6395, 0.8783], ["O", 0.832, 0.0965, 0.915], ["O", 0.2186, 0.4627, 0.9135], ["O", 0.3857, 0.5878, 0.6276]]}, "definitions": "The barrier for holes is the channel's valence edge less the insulator's, and that for electrons is the insulator's conduction edge less the channel's. By our own rule, the glass's valence edge passes over one filled level for every 20 anions, which in oxides usually puts it 0.2 to 0.7 eV under the highest, and with nitrogen can put it further. Its conduction edge passes over up to as many empty levels that are spread over fewer than ten atoms.", "run_times": ["r²SCAN and HSE06 on the channel's crystal in our DFT code (4 atoms): 11 s on 16 vCPUs (Intel Xeon).", "melt, quench and vibrations of the glass with PET-MAD, 6 runs (101 atoms): 872 to 2,084 s each on 4 vCPUs (AMD EPYC, Intel Xeon).", "r²SCAN relaxation of the glass in our DFT code, 6 runs (101 atoms): 338 to 835 s each on 16 vCPUs (AMD EPYC, Intel Xeon).", "levels of the glass in our DFT code, once with HSE06 and twice with dielectric-dependent PBE0, 6 runs (101 atoms): 311 to 2,455 s each on 16 vCPUs (AMD EPYC, Intel Xeon).", "melt and quench of the insulator on the channel with PET-MAD, 10 runs (282 atoms): 1,030 to 6,044 s each on 16 vCPUs (AMD EPYC, Intel Xeon).", "r²SCAN relaxation of the stack in our DFT code, 10 runs (372 atoms): 423 to 3,792 s each on 16 vCPUs (AMD EPYC, Intel Xeon)."]}